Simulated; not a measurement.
{"material": "amorphous Si₇₉P₁₅Al₆ oxide", "nominal_atomic_percent": {"Al": 1.97, "O": 67.16, "P": 4.93, "Si": 25.94}, "how_its_cells_were_made": "The learned potential PET-MAD-S 1.6 cooled 6 melts of about 99 atoms (starting temperature 4200 to 4500 K) at 93 to 99 K/ps, with its pressure corrected to DFT's, to 45% of their starting temperature, and then to 300 K in a few ps. VASP, in r²SCAN+rVV10 without spin, then relaxed each glass's atoms and volume at 0 K. Springs kept the hot anions from pairing. So fast a quench leaves more disorder than a real glass has, and the composition may really crystallise or unmix.", "cell": "Number 4 of 6. One cell's values scatter about the glass's.", "atoms_in_the_cell": {"Al": 2, "O": 70, "P": 6, "Si": 26}, "structure": {"method": "A learned potential's quench, last relaxed in r²SCAN+rVV10 by our DFT code.", "cubic_cell_side_angstrom": 11.779, "positions_angstrom": {"Al": [[1.46, 1.78, 1.57], [8.7, 11.14, 2.3]], "O": [[11.04, 5.75, 1.5], [10.09, 7.74, 9.48], [8.59, 2.78, 3.19], [4.85, 11.08, 6.09], [6.7, 4.52, 3.34], [11.34, 8.72, 5.27], [2.39, 1.97, 7.56], [1.09, 0.45, 2.61], [9.24, 9.94, 8.21], [1.48, 5.91, 0.14], [6.73, 2.7, 1.27], [6.3, 6.46, 1.42], [9.48, 9.97, 1.07], [1.36, 7.48, 6.72], [0.2, 10.66, 0.9], [11.38, 4.21, 11.12], [1.0, 3.69, 1.49], [3.45, 0.33, 11.53], [4.42, 6.43, 3.33], [0.9, 3.81, 8.83], [2.44, 11.19, 6.8], [11.65, 9.19, 7.93], [3.52, 6.9, 8.17], [5.23, 10.9, 1.2], [7.69, 10.25, 10.21], [9.46, 9.8, 3.9], [6.34, 8.03, 9.61], [7.25, 9.98, 2.47], [5.16, 8.7, 2.36], [10.37, 2.57, 9.39], [10.42, 0.16, 2.5], [8.05, 2.97, 8.25], [4.33, 0.3, 8.37], [11.22, 8.16, 0.45], [3.6, 9.0, 6.7], [4.65, 4.53, 4.87], [6.76, 10.93, 7.89], [6.29, 2.22, 4.32], [5.08, 10.3, 10.45], [3.48, 4.29, 8.26], [1.13, 1.4, 11.73], [6.5, 8.92, 0.31], [5.99, 0.95, 11.21], [2.83, 2.51, 2.42], [7.53, 6.08, 10.91], [10.42, 5.16, 8.9], [5.89, 6.72, 5.4], [8.44, 1.91, 5.77], [3.36, 6.54, 5.53], [6.84, 3.95, 6.13], [3.03, 10.19, 4.52], [3.65, 5.64, 10.48], [5.73, 5.59, 8.94], [10.83, 10.05, 10.4], [8.74, 0.58, 8.99], [8.16, 2.35, 10.86], [3.41, 4.52, 1.13], [6.16, 1.55, 7.05], [0.13, 10.02, 3.31], [8.3, 4.73, 1.29], [1.91, 0.16, 9.38], [2.82, 2.5, 10.08], [8.09, 0.42, 0.98], [2.22, 4.88, 3.41], [10.49, 6.98, 7.03], [8.86, 7.21, 1.2], [3.79, 7.08, 0.88], [8.05, 0.22, 3.73], [8.15, 6.42, 8.37], [10.77, 7.78, 3.06]], "P": [[10.74, 9.1, 3.9], [6.1, 9.68, 1.62], [4.69, 6.11, 4.84], [2.48, 4.0, 2.3], [11.73, 11.26, 2.32], [3.46, 10.35, 5.89]], "Si": [[6.12, 3.8, 4.68], [11.65, 8.08, 6.74], [4.94, 11.56, 11.49], [10.43, 7.26, 1.53], [4.12, 5.61, 8.94], [2.28, 1.07, 10.68], [11.23, 3.93, 9.53], [6.4, 9.35, 10.51], [6.96, 6.51, 9.46], [5.57, 0.09, 7.34], [7.9, 1.68, 4.22], [7.73, 6.13, 0.74], [2.96, 7.5, 6.78], [8.81, 2.13, 9.41], [7.4, 2.59, 6.82], [3.09, 5.83, 0.17], [10.46, 9.27, 9.04], [2.38, 3.17, 8.66], [7.59, 3.65, 2.27], [0.28, 4.93, 0.59], [4.97, 7.13, 2.0], [7.3, 1.56, 0.24], [10.76, 9.72, 0.21], [9.77, 6.54, 8.43], [2.75, 0.45, 8.01], [8.1, 10.91, 8.79]]}}, "density": {"method": "The volume that VASP's r²SCAN+rVV10 gave after the learned potential's quench.", "known_error": "It was 4% from the measured density (root mean square) in 45 oxide glasses and dense films.", "caution": "Some of these results are doubtful; see the notes after them.", "g_per_cm3": 2.12, "notes_on_the_results": {"caution": ["In this cell, 9% of the volume lies over 2.2 Å from any atom, where another cell of this glass has 2%. Such holes can put the density, the conductivity and the dielectric constants far under a dense film's."]}}, "thermal_conductivity": {"method": "Calculated by the harmonic theory of Allen and Feldman, in r²SCAN+rVV10 without spin, by our plane-wave PAW DFT code. That relaxed the cell's atoms again at its volume, to 0.003 eV/Å, and found its force constants by perturbation theory, at 500 eV and Γ. They were interpolated to 4×4×4 wavevectors, with the long-ranged forces of the Born charges. A mode's diffusivity sums its couplings to the others by the heat flux, and we gave that sum's delta function a Gaussian's standard deviation of 1.5 meV, which is four spacings of the lower half of the modes. The modes have Bose–Einstein statistics, and the structure is frozen at every temperature. Anharmonicity, the long free paths of sound waves, any electrons' heat and a film's interfaces are left out.", "known_error": "It usually reads low, and it failed its check on films. For about 55 bulk oxide glasses at room temperature, it gave a median 0.8 of the measured value, and 0.65 to 1.1 for eight in ten. About a quarter of those were measured as diffusivities, which we multiplied by our own heat capacities. For 19 oxide and nitride films the median was 0.8 too, but that range was 0.5 to 1.6, and it predicted the changes between one laboratory's films no better than assuming none. In–Zn and In–Ga–Zn oxides read 0.45 to 0.75, and no oxide of Hf or Zr could be checked. Other temperatures are nearly unchecked, and the cold values can be much lower still, as Si₃N₄'s was at 100 K.", "at_300_k_w_per_m_k": 0.763, "along_x_y_and_z_at_300_k_w_per_m_k": [0.726, 0.849, 0.715], "by_temperature_w_per_m_k": {"100 K": 0.398, "150 K": 0.54, "200 K": 0.639, "250 K": 0.71, "300 K": 0.763, "400 K": 0.838, "500 K": 0.885, "600 K": 0.916}}, "dielectric_response": {"method": "Perturbation theory in r²SCAN+rVV10 by our DFT code, on a shifted 2×2×2 mesh, with the ions' part from the harmonic modes at Γ. One soft mode can dominate that part in a cell.", "known_error": "These weren't themselves checked against measurements. In 356 oxide cells both constants were a median 2% above those of a method in VASP, whose static constant erred by about 25% against measured oxides. That one was 1.6 to 1.8 times too high for five of nine films with much La or Zr, and only 0.4 to 0.6 of the four highest measured constants, those of Nb₂O₅, SrTa₂O₆, LaLuO₃ and a bismuth borate.", "electronic_dielectric_constant": 2.07, "static_dielectric_constant": 3.71, "mean_born_charges_e": {"Al": 2.81, "O": -1.53, "P": 3.28, "Si": 3.15}}, "run_times": ["r²SCAN+rVV10 relaxation, perturbation theory with a field and Allen–Feldman sums in our DFT code (104 atoms): 571 s on 16 vCPUs (AMD EPYC)."]}